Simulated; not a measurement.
{"formula": "MgNiRuGe", "space_group": "F-43m", "property": "Bader charges", "method": {"name": "r²SCAN, with Bader's analysis of the density", "program": "our DFT code", "known_error": "In our tests on over 100 crystals, our DFT code's and VASP's mean charges of an element differed by 0.01 e in the median, and by about 0.3 e at most, in perchlorates, where our DFT code's match a calculation with all the electrons."}, "notes": ["A Bader charge is not an oxidation state: in a salt it's usually smaller, and in an alloy it also counts how the atoms share the space.", "Our own script averages the atoms' charges, and gives any maximum of the density on a bond between two like atoms of a non-metal or metalloid to those atoms.", "Electrons between the atoms, as in an electride, count as an atom's unless the density has a maximum there."], "values": {"mean_charges_e": {"Mg": 1.6, "Ni": -0.45, "Ru": -1.07, "Ge": -0.08}, "mean_basin_volumes_Å3": {"Mg": 4.8, "Ni": 13.8, "Ru": 19.2, "Ge": 14.8}}, "structure": {"cell": {"a": 5.946}, "sites": [["Mg", "4a", 0, 0, 0], ["Ni", "4c", 0.25, 0.25, 0.25], ["Ru", "4d", 0.75, 0.75, 0.75], ["Ge", "4b", 0.5, 0.5, 0.5]], "relaxed_in": "r²SCAN", "starting_structure": "a calculated one from the Open Quantum Materials Database"}, "ground_state": {"method": "r²SCAN", "program": "our DFT code", "energy_above_hull_meV_per_atom": 110, "magnetic_order": "none"}, "run_times": {"this_property": ["Our DFT code, r²SCAN single point with Bader charges (4 atoms, 16×16×16 k-mesh): 11 s on 4 vCPUs (AMD EPYC)."]}}